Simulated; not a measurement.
{"formula": "CaLaAgFeO6", "space_group": "P1", "property": "altermagnetism and spin splitting", "method": {"name": "r²SCAN+U (U = 2.5 eV on Fe)", "program": "dft", "known_error": "Its classing of a given order agreed with a second analysis for all 137 antiferromagnets in our tests, so it is as sure as the calculated order and structure."}, "notes": ["These values belong to the calculated collinear order, which may well not be the real one, and another order would have others.", "The remaining notes are on the crystal's structure and ground state.", "In our tests on oxides, the gap in r²SCAN with a U missed measured ones by 0.5 eV on average, and was about as often too wide as too narrow.", "r²SCAN+U can choose the wrong magnetic order, or give one to a crystal that really has none."], "values": {"is_altermagnet": false, "largest_spin_moment_within_a_sphere_μB": 3.3}, "structure": {"cell": {"a": 5.62, "b": 5.849, "c": 7.617, "alpha": 89.38, "beta": 89.75, "gamma": 84.58}, "sites": [["Ag", "1a", 0, 0, 0], ["Ag", "1a", 0.4977, 0.4968, 0.4977], ["Ca", "1a", -0.0001, 0.4351, 0.7455], ["Ca", "1a", 0.4824, 0.0615, 0.2452], ["La", "1a", 0.5152, 0.9401, 0.7489], ["La", "1a", 0.9996, 0.5528, 0.2451], ["Fe", "1a", 0.0013, 0.9976, 0.4976], ["Fe", "1a", 0.4992, 0.4911, 0.995], ["O", "1a", 0.0936, 0.0411, 0.7457], ["O", "1a", 0.159, 0.2483, 0.4442], ["O", "1a", 0.2375, 0.3345, 0.0345], ["O", "1a", 0.3096, 0.8008, 0.0491], ["O", "1a", 0.3129, 0.8077, 0.4487], ["O", "1a", 0.3936, 0.5335, 0.75], ["O", "1a", 0.5916, 0.4549, 0.2437], ["O", "1a", 0.6844, 0.1873, 0.9564], ["O", "1a", 0.6967, 0.1942, 0.5465], ["O", "1a", 0.762, 0.6459, 0.9516], ["O", "1a", 0.8534, 0.739, 0.5515], ["O", "1a", 0.8944, 0.9585, 0.2517]], "relaxed_in": "r²SCAN+U (U = 2.5 eV on Fe)", "starting_structure": "a calculated one from the Alexandria database"}, "ground_state": {"method": "r²SCAN+U", "program": "dft", "energy_above_hull_meV_per_atom": 77, "magnetic_order": "antiferromagnetic"}, "notes_on_the_results": {"notes": ["In the calculated order, spins are opposed in 1/3 of the Fe1–Fe2 pairs at 5.41 Å and in all at 5.46 Å. An element's sites are numbered as they come in the structure. The real crystal's pattern can be another.", "It isn't an altermagnet, since a translation takes one spin's atoms to the other's, which makes the two spins' bands the same at every k-point. None of the orders that were searched is one."]}}